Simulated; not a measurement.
{"formula": "Ti2PdPt2", "space_group": "P4/mbm", "property": "plasma frequency and Fermi velocity", "method": {"name": "r²SCAN", "program": "The DFT code and BoltzTraP2 26.3.1", "known_error": "In our tests on 28 metals, its plasma frequencies missed the measured ones by 13% in the median and were mostly too high, most of all in the magnets Fe and FeSn, at 1.7 and 2.6 times the measured."}, "notes": ["BoltzTraP2 interpolated the bands from 330 irreducible k-points. The sums over the Fermi surface are at 300 K, without spin–orbit coupling. The plasma frequency is Drude's, unscreened. All electrons are taken to have one mean free path λ, which isn't calculated. Correlations that make electrons heavier are left out."], "values": {"plasma_frequency_eV": 2.91, "rms_fermi_velocity_1e5_m_per_s": 3.28, "resistivity_times_mean_free_path_1e-16_ohm_m2": 22.0, "lowest_plasma_frequency_eV": 2.44, "highest_plasma_frequency_eV": 3.67, "resistivity_times_mean_free_path_along_best_axis_1e-16_ohm_m2": 16.4, "resistivity_times_mean_free_path_along_worst_axis_1e-16_ohm_m2": 26.5}, "structure": {"cell": {"a": 7.328, "c": 2.977}, "sites": [["Ti", "4g", 0.167, 0.667, 0], ["Pd", "2b", 0, 0, 0.5], ["Pt", "4h", 0.366, 0.866, 0.5]], "relaxed_in": "r²SCAN", "starting_structure": "a calculated one from the Alexandria database"}, "ground_state": {"method": "r²SCAN", "program": "dft", "energy_above_hull_meV_per_atom": 67, "magnetic_order": "none"}, "notes_on_the_results": {"notes": ["The plasma frequency is 2.44 eV in the ab plane and 3.67 along c, with a root mean square of 2.91. On their own k-mesh, these sums have 0.48 states per eV and atom at the Fermi level.", "The resistivity times λ is 26.5 × 10⁻¹⁶ Ω m² in the ab plane and 16.4 along c, with a harmonic mean of 22.0."]}, "run_times": {"this_property": ["r²SCAN single point with band energies (10 atoms, 288 k-points, bands at 60 k-points): 23 s on 4 vCPUs (AMD EPYC).", "r²SCAN single point with band energies, 4 runs (10 atoms, 288 k-points): from 8 s (bands at 140 k-points) to 12 s (bands at 330 k-points) on 16 vCPUs (AMD EPYC), summing to 42 s.", "BoltzTraP2, band interpolation and Boltzmann transport, 3 runs (10 atoms, 10 bands): from 4 s (60 irreducible k-points) to 5 s (330 irreducible k-points) on 4 vCPUs (AMD EPYC), summing to 13 s.", "Together these used 14 vCPU-minutes."]}}